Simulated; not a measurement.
{"formula": "TiRuIrPt", "space_group": "Pmmm", "property": "Mössbauer parameters", "of": {"nucleus": "193Ir"}, "method": {"name": "r²SCAN", "program": "dft", "known_error": "These runs use's own PAW data, which differ from the ground state's."}, "notes": ["Spin–orbit coupling is left out, which can move the gradients at and beside Ir and Pt. In our tests it moved some heavy elements' by next to nothing, and Bi's in Bi₂Se₃ by over half."], "values": {"sites": {"Ir": {"isomer_shift_mm_per_s": 0.85, "quadrupole_splitting_mm_per_s": -0.71, "Vzz_1e21_V_per_m2": -4.44, "asymmetry": 0.45, "Vzz_axis": "along b"}}}, "structure": {"cell": {"a": 3.838, "b": 3.849, "c": 3.888}, "sites": [["Ti", "1a", 0, 0, 0], ["Ru", "1f", 0.5, 0.5, 0], ["Ir", "1d", 0.5, 0, 0.5], ["Pt", "1g", 0, 0.5, 0.5]], "relaxed_in": "r²SCAN", "starting_structure": "a calculated one from the Alexandria database"}, "ground_state": {"method": "r²SCAN", "program": "dft", "energy_above_hull_meV_per_atom": 29, "magnetic_order": "none"}, "notes_on_the_results": {"notes": ["The parameters are for atoms at rest. Velocities are for the γ ray of 73 keV. The splitting has the sign of eQVzz, for the ground level's tabulated quadrupole moment Q of +751 mb (Stone, IAEA, INDC(NDS)-0833, 2021).", "By Löwdin's projections in the DFT code, Ir's d orbitals hold 7.93 electrons, and dxy + dx²−y² − (dxz + dyz)/2 − dz² is +0.07, with z along the axis of Vzz. These counts move charge from anions to cations, so they compare only between sites with like neighbours, and to about 0.03 electron. A positive imbalance makes Vzz more positive, but uneven p orbitals, which aren't counted, often outweigh it.", "The isomer shift is against Ir metal, from the density at the nucleus by a straight line that is fitted to the measured shifts of 7 sites. So few sites make the known error itself unsure, and five of them are complex ions, which we calculated in salts of our own choice."]}, "run_times": {"this_property": ["r²SCAN single point with electric field gradients (4 atoms, 17,640 k-points): 95 s on 4 vCPUs (Intel Xeon).", "r²SCAN single point with electric field gradients on a coarser k-mesh as a check (4 atoms, 6,750 k-points): 44 s on 4 vCPUs (Intel Xeon).", "r²SCAN single point (4 atoms, 3,456 k-points): 32 s on 4 vCPUs (AMD EPYC).", "Together these used 11 vCPU-minutes."]}}